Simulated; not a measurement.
{"formula": "BiNbSe", "space_group": "C2/m", "property": "optical response and colour of a metal", "method": {"name": "r²SCAN", "program": "dft", "known_error": "In our tests on 21 metals, its reflectance near 633 nm missed the measured one by 4 percentage points in the median, but by 19 to 28 in copper, TiN and AuAl₂, and in an earlier test by 38 in VN."}, "notes": ["The spectrum is that of independent particles, without local fields or spin–orbit coupling. The free electrons' damping isn't calculated, but taken as 0.1 eV. The transitions between bands are smeared by 0.1 eV, and their lifetimes, which would smooth peaks and dips, are left out.", "A reflectance is a flat surface's at normal incidence, and the colour is that of its mirror reflection in daylight. They and ε are means over polarisations. The film is free-standing and has that mean ε, and the sunlight is AM1.5G. The sphere is far smaller than the wavelength, and a value for a range is a mean over photon energy. The dip is the lowest clear local minimum from 390 to 750 nm, and its place is only rough.", "The lowest plasmon is taken as the first energy at which ε₁ rises through zero with an ε₂ under 2, or under 5 if that zero is sharp. The strongest peak of energy loss can lie far higher. Over 8 eV ε₁ often grazes zero, so the plasmon can be many eV wide, and another zero could have counted. Its energy hasn't been tested against measurement."], "values": {"unscreened_plasma_energy_of_free_electrons_eV": 3.46, "least_unscreened_plasma_energy_over_polarisations_eV": 1.96, "polarisation_of_plasmon_and_onset": "in the direction in which the crystal conducts best", "lowest_plasmon_eV": 18.69, "interband_onset_eV": null, "reflectance_percent": {"450 nm": 48, "550 nm": 47, "633 nm": 46, "650 nm": 46}, "permittivity_at_633_nm": {"ε1": 8.3, "ε2": 17}, "dip_in_reflectance": {"wavelength_nm": 600, "reflectance_percent": 45}, "interband_ε2": {"0.5 eV": 13, "0.75 eV": 20, "1 eV": 21, "1.25 eV": 16, "1.5 eV": 17, "2 eV": 16, "3 eV": 14, "5 eV": 9.5}, "colour_CIELAB": {"L*": 74, "a*": -2, "b*": -2, "C*": 3}, "sunlight_absorbed_by_an_opaque_piece_percent": 51, "daylight_through_a_10_nm_film_percent": 24, "width_of_hyperbolic_range_eV": 0.11, "absorption_of_a_small_sphere_in_water_um2_per_um3": {"400 to 700 nm": 11, "700 to 1350 nm": 5.2}, "mean_interband_ε2_from_800_to_2500_nm": 18}, "structure": {"cell": {"a": 15.788, "b": 3.442, "c": 5.332, "beta": 94.52}, "sites": [["Bi", "4i", 0.0492, 0, 0.2609], ["Nb", "4i", 0.2905, 0, 0.6884], ["Se", "4i", 0.3248, 0, 0.2176]], "relaxed_in": "r²SCAN", "starting_structure": "a calculated one from the Alexandria database"}, "ground_state": {"method": "r²SCAN", "program": "dft", "energy_above_hull_meV_per_atom": 81, "magnetic_order": "none"}, "notes_on_the_results": {"notes": ["The free electrons' plasma energy is 3.46 eV (4.3 along b, 3.7 along c and 2.0 perpendicular to the bc plane). The plasmon is given for light polarised in the direction in which the crystal conducts best. That polarisation's ε₁ first rises through zero at 0.84 eV, but with an ε₂ of 28 that is too damped to count as a plasmon. The lowest zero that is sharp, or has little loss, is the plasmon at 18.69 eV.", "Up to 8 eV, the mean ε₂ of the transitions between bands has local peaks of 23 at 0.9 eV and 19 at 2.4 eV. For light polarised in the direction in which the crystal conducts best, the ε₂ of the transitions between bands is already over 1 at 0.3 eV, the lowest energy that is looked at, so no onset is given. A clear window, in which it stays under 1 just above the plasmon, is looked for only where the plasmon lies under 5 eV.", "At 633 nm, depending on the polarisation, the reflectance runs from 41 to 49%, a contrast of 8 points.", "The absorption of a small sphere of it in water has no strong, clear peak between 0.5 and 5 eV, but rises to 53 μm² per μm³ by 5 eV. The sphere's plasmon needs ε₁ near −3.5 and a small ε₂.", "From 0.44 eV to 0.55 eV the crystal is hyperbolic: ε₁ is negative for one polarisation and positive for another, and in both larger in size than ε₂. The loss matters least at 0.47 eV, where ε is −53 + 38i along b and 14 + 10i along a. Its lower end is set by the positive ε₁, and just beyond it ε is 10 + 10i perpendicular to the bc plane. Its upper end is set by the negative ε₁, and just beyond it ε is −29 + 30i along b."]}, "run_times": {"this_property": ["r²SCAN single point with independent-particle optics (6 atoms, 450 k-points, 225-point k-mesh for the optics, 96 bands, k·p interpolation between the k-points): 80 s on 4 vCPUs (AMD EPYC)."]}}